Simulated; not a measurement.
{"formula": "GaIrS", "space_group": "Pmn2_1", "property": "electric field gradients and quadrupole couplings", "method": {"name": "r²SCAN", "program": "dft", "known_error": "These runs use's own PAW data, which differ from the ground state's."}, "notes": ["The gradients are for atoms at rest. Vzz is the tensor's principal value of largest size. A coupling is the size of eQVzz/h, for the isotope's tabulated quadrupole moment Q (Stone, IAEA, INDC(NDS)-0833, 2021).", "Spin–orbit coupling is left out, which can move the gradients at and beside Ir. In our tests it moved some heavy elements' by next to nothing, and Bi's in Bi₂Se₃ by over half.", "The remaining notes are on the crystal's structure and ground state.", "With spin–orbit coupling a gap in r²SCAN is usually too narrow, so it needn't be nearer the real one than the gap without."], "values": {"sites": {"Ga": {"Vzz_1e21_V_per_m2": -16.6, "asymmetry": 0.1, "isotope": "69Ga", "quadrupole_coupling_size_MHz": 68.5, "highest_NQR_line_MHz": 34.3}, "Ir": {"Vzz_1e21_V_per_m2": 31.1, "asymmetry": 0.59, "Vzz_axis": "along a", "isotope": "191Ir", "quadrupole_coupling_size_MHz": 613, "highest_NQR_line_MHz": 324}, "S": {"Vzz_1e21_V_per_m2": -8.96, "asymmetry": 0.17, "isotope": "33S", "quadrupole_coupling_size_MHz": 15.0, "highest_NQR_line_MHz": 7.55}}}, "structure": {"cell": {"a": 2.924, "b": 5.437, "c": 6.151}, "sites": [["Ga", "2a", 0, 0.0778, 0], ["Ir", "2a", 0, 0.2789, 0.3561], ["S", "2a", 0, 0.4225, 0.7376]], "relaxed_in": "r²SCAN", "starting_structure": "a calculated one from the Alexandria database"}, "ground_state": {"method": "r²SCAN", "program": "dft", "energy_above_hull_meV_per_atom": 64, "magnetic_order": "none"}, "notes_on_the_results": {"notes": ["By Löwdin's projections in the DFT code, Ir's d orbitals hold 7.95 electrons, and dxy + dx²−y² − (dxz + dyz)/2 − dz² is +0.27, with z along the axis of Vzz. These counts move charge from anions to cations, so they compare only between sites with like neighbours, and to about 0.03 electron. A positive imbalance makes Vzz more positive, but uneven p orbitals, which aren't counted, often outweigh it.", "The gradient at Ir is less sure than the known error says.", "The remaining notes are on the crystal's structure and ground state.", "At its size, the gap in r²SCAN is typically 20 to 40% too narrow, by our tests, and can be under half the real one."]}, "run_times": {"this_property": ["r²SCAN single point with electric field gradients (6 atoms, 360 k-points): 18 s on 4 vCPUs (Intel Xeon).", "r²SCAN single point (6 atoms, 360 k-points): 14 s on 4 vCPUs (AMD EPYC).", "Together these used 2.1 vCPU-minutes."]}}